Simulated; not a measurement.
{"formula": "LiCa2AuN2", "space_group": "P4_2/mnm", "property": "elastic stiffness", "method": {"name": "r²SCAN, from the stresses under strains of about 1% with the atoms relaxed, at 0 K", "program": "dft", "known_error": "In our tests of r²SCAN on semiconductors and insulators without moments, the bulk modulus was typically 6% from the measured one (167 crystals), and the shear modulus 4%, mostly too high (57)."}, "notes": ["The constants are the independent ones, in Voigt's notation, with x along a and y in the plane of a and b.", "The first three moduli are a polycrystal's, as Hill's means of Reuss's and Voigt's bounds, and they give the sound speeds and the Debye temperature. The hydrostatic bulk modulus is a single crystal's, in the limit of zero pressure. The minimum conductivity is Cahill's estimate of what vibrations alone would carry in the same solid fully disordered, at high temperature, and isn't the crystal's.", "An elastically stable crystal can still have unstable vibrations.", "The values leave out spin–orbit coupling.", "The remaining notes are on the crystal's structure and ground state.", "The gap in r²SCAN is typically 20 to 30% too narrow, by our tests.", "With spin–orbit coupling a gap in r²SCAN is usually too narrow, so it needn't be nearer the real one than the gap without."], "values": {"bulk_modulus_GPa": 81.4, "shear_modulus_GPa": 45.3, "young_modulus_GPa": 115, "poisson_ratio": 0.27, "elastically_stable": true, "elastic_constants_GPa": {"C11": 156, "C12": 88.0, "C13": 35.1, "C33": 124, "C44": 32.6, "C66": 86.4}, "density_g_per_cm3": 5.35, "hydrostatic_bulk_modulus_GPa": 79.1, "bulk_modulus_bounds_GPa": [79.1, 83.7], "shear_modulus_bounds_GPa": [41.6, 48.9], "universal_anisotropy_index": 0.93, "bulk_over_shear_modulus": 1.8, "young_moduli_along_x_y_z_GPa": [105, 105, 114], "linear_compressibilities_along_x_y_z_per_TPa": [3.19, 3.19, 6.25], "longitudinal_sound_speed_km_per_s": 5.15, "transverse_sound_speed_km_per_s": 2.91, "mean_sound_speed_km_per_s": 3.24, "debye_temperature_K": 381, "minimum_lattice_thermal_conductivity_W_per_m_K": 0.96}, "structure": {"cell": {"a": 5.439, "c": 6.549}, "sites": [["Li", "2a", 0, 0, 0], ["Ca", "4d", 0, 0.5, 0.25], ["Au", "2b", 0, 0, 0.5], ["N", "4f", 0.2352, 0.2352, 0]], "relaxed_in": "r²SCAN", "starting_structure": "a calculated one, made by putting other elements into a structure from the Materials Project or the Crystallography Open Database and relaxing it with the learned potential PET-OMat"}, "ground_state": {"method": "r²SCAN", "program": "dft", "energy_above_hull_meV_per_atom": 0, "magnetic_order": "none"}, "run_times": {"this_property": ["r²SCAN relaxation in a fixed cell for the elastic constants, 2 runs (12 atoms, 96 k-points, 3 steps): 7 to 10 s each on 16 vCPUs.", "r²SCAN relaxation in a fixed cell for the elastic constants, 2 runs (12 atoms, 96 k-points, 4 steps): 27 to 40 s each on 4 vCPUs (Intel Xeon).", "Together these used 9.0 vCPU-minutes."]}}